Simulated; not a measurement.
{"formula": "SrZrO3", "space_group": "Pnma", "property": "relaxed structure and ground state", "method": {"name": "r²SCAN+D4", "program": "dft", "in_general": "The crystal is relaxed with density functional theory in a plane-wave PAW code, using r²SCAN+D4, with spin. That is r²SCAN, a meta-GGA functional, with the D4 correction for dispersion forces. DFT starts from a learned potential's guess (PET-MAD or PET-OMat) where that lies near the starting structure, and from the starting structure too where the guess goes far. A few collinear magnetic orders are tried wherever a moment survives, and the relaxation keeps the starting symmetry unless such an order lowers it. All this is at 0 K, for perfectly ordered crystals, without zero-point energy, spin–orbit coupling or a Hubbard U. D4 adds an attraction between pairs of atoms, whose strength goes by their elements, their numbers of neighbours and their estimated charges, and a term for triples. For many elements the pairs' strength can change abruptly with the number of neighbours, which put steps of up to 40 meV per atom in the energies of their measured crystals as we scaled the cells. Such steps turned up with Be, Na, Mg, K, Ca, Cr, Mn, Fe, Co, Ni, Rb, Sr, Tc, Ru, Pd, In, Sn, Cs, Ba, Eu, Re, Os, Tl and Pb, though seldom with some of them. Smaller ones, of up to about 7 meV per atom, also turned up with some of the other elements, most often Mo and W."}, "notes": ["The dispersion term of r²SCAN+D4 can change abruptly with an atom's number of neighbours. As we scaled measured crystals' cells, this put steps of up to 14 meV per atom in the energies of some with Sr. We didn't check this crystal or its elements' references for such a step. One could make its cell and energy wrong."], "structure": {"cell": {"a": 5.829, "b": 8.193, "c": 5.784}, "sites": [["Sr", "4c", 0.0307, 0.25, 0.4932], ["Zr", "4a", 0, 0, 0], ["O", "4c", 0.4813, 0.25, 0.5752], ["O", "8d", 0.2144, 0.5396, 0.7143]], "relaxed_in": "r²SCAN+D4", "starting_structure": "a measured one from the Crystallography Open Database", "before_relaxation": {"space_group": "Pnma", "cell": {"a": 5.811, "b": 8.196, "c": 5.791}, "sites": [["Sr", "4c", 0.0242, 0.25, 0.496], ["Zr", "4a", 0, 0, 0], ["O", "4c", 0.488, 0.25, 0.589], ["O", "8d", 0.208, 0.525, 0.7197]]}}, "values": {"volume_Å3_per_atom": 13.81, "density_g_per_cm3": 5.45, "formation_energy_eV_per_atom": -3.64, "band_gap_eV": 4.3, "least_direct_gap_eV": 4.33, "magnetic_order": "none"}, "measured": ["Measured at an unlisted temperature: a = 5.811 Å, b = 8.196 Å and c = 5.791 Å (Cavalcante et al., Solid State Sciences 9, 1020, 2007; COD 1528398). The relaxed volume is 0.1% larger. In the measured cell, the relaxed fractional coordinates put every atom within 0.13 Å of its measured place."], "notes_on_the_results": {"notes": ["Relaxed SrZrO₃: space group Pnma, 20 atoms in the primitive cell, 13.81 Å³ per atom, 5.45 g/cm³", "Neighbours: Sr has 10 O at 2.51 to 3.30 Å [2 more O at 3.45 Å]. Zr has 6 O at 2.10 Å [ZrO₆ octahedron]. O1 has 2 Zr at 2.10 Å (155° apart) and 4 Sr (2 at 2.51 to 2.67 and 2 at 3.24 to 3.30 Å). O2 has 2 Zr at 2.10 Å (156° apart) and 3 Sr (1 at 2.54, 1 at 2.79 and 1 at 2.90 Å). The shortest Sr–Zr distance is 3.42 Å.", "Formation energy: −3.640 eV per atom, from fcc Sr (space group Fm-3m, ferromagnetic in r²SCAN+D4, unlike the real metal; the moments lower it by about 8 meV per atom), ω-Zr (space group P6/mmm; r²SCAN+D4 puts this form 13 meV per atom lower than hcp Zr) and O₂ molecules.", "Magnetism: no moments survive from a start with parallel spins.", "Band gap (r²SCAN+D4): 4.30 eV, indirect, from a point near k = (0, 0.08, 0.13) to Γ. At their nearest, the two edges' k-points lie 0.15 Å⁻¹ apart. The least direct gap is 4.33 eV, at Γ. Here k is in the reciprocal axes of the conventional cell."]}, "run_times": {"this_calculation": ["r²SCAN+D4 single point, 2 runs (20 atoms): 15 s (150 k-points) and 31 s (36 k-points, spin-polarised) on 4 vCPUs.", "r²SCAN+D4 relaxation (20 atoms, 36 k-points, 7 steps): 24 s on 4 vCPUs (Intel Xeon).", "r²SCAN+D4 single point with band energies (20 atoms, 36 k-points, bands at 73 k-points): 9 s on 16 vCPUs (AMD EPYC).", "r²SCAN+D4 single point with band energies, 2 runs (20 atoms, 36 k-points): 7 s (bands at 7 k-points) and 11 s (bands at 33 k-points) on 4 vCPUs (AMD EPYC).", "Together these used 8.3 vCPU-minutes."]}}